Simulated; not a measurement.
{"formula": "C10H17NO6", "space_group": "P2_1", "property": "refractive index and optical absorption", "method": {"name": "r²SCAN+rVV10 by independent particles, moved to HSE06's gap, without excitons, local fields, phonons or spin–orbit coupling", "program": "dft", "known_error": "In our tests on three crystals of molecules or rare-gas atoms the refractive index was 6 to 9% too high, partly because their relaxed cells are denser than the measured ones."}, "notes": ["The onsets rest on HSE06's gap, which is too narrow in such crystals, and leave out excitons, which lower a real edge and so take back much of that error, or reverse it. In our two tests, that gap lay 0.3 and 0.4 eV above the measured edge of absorption.", "Coordinates of k are in the reciprocal axes of the conventional cell.", "The remaining notes are on the crystal's structure and ground state.", "In a crystal of molecules, the gap in r²SCAN+rVV10 was typically 35 to 45% narrower than by G₀W₀ in our tests."], "structure": {"cell": {"a": 6.063, "b": 6.639, "c": 13.55, "beta": 100.23}, "sites": [["C", "2a", 0.0264, 0, 0.3579], ["C", "2a", 0.0352, 0.4634, 0.7534], ["C", "2a", 0.0773, 0.09, 0.793], ["C", "2a", 0.1796, 0.5204, 0.5915], ["C", "2a", 0.196, 0.29, 0.7831], ["C", "2a", 0.2156, 0.6272, 0.9796], ["C", "2a", 0.2864, 0.7301, 0.5955], ["C", "2a", 0.3056, 0.5643, 0.887], ["C", "2a", 0.3726, 0.266, 0.7155], ["C", "2a", 0.4636, 0.1474, 0.1169], ["H", "2a", 0.0175, 0.6065, 0.146], ["H", "2a", 0.0491, 0.563, 0.9768], ["H", "2a", 0.1068, 0.2888, 0.3387], ["H", "2a", 0.118, 0.9393, 0.2152], ["H", "2a", 0.1234, 0.87, 0.3907], ["H", "2a", 0.1257, 0.4894, 0.5114], ["H", "2a", 0.1557, 0.8436, 0.5765], ["H", "2a", 0.2021, 0.972, 0.8118], ["H", "2a", 0.2191, 0.5841, 0.2934], ["H", "2a", 0.2039, 0.7911, 0.9816], ["H", "2a", 0.3262, 0.579, 0.0479], ["H", "2a", 0.3485, 0.114, 0.0474], ["H", "2a", 0.3796, 0.7641, 0.6703], ["H", "2a", 0.4007, 0.0832, 0.1806], ["H", "2a", 0.4214, 0.1993, 0.4441], ["H", "2a", 0.4642, 0.3399, 0.5851], ["H", "2a", 0.4719, 0.3106, 0.1264], ["O", "2a", 0.0669, 0.536, 0.2976], ["O", "2a", 0.1685, 0.1695, 0.3777], ["O", "2a", 0.1572, 0.6315, 0.7988], ["O", "2a", 0.3035, 0.3478, 0.8813], ["O", "2a", 0.4282, 0.7412, 0.523], ["O", "2a", 0.4672, 0.6503, 0.2568], ["N", "2a", 0.3472, 0.3679, 0.6293]], "relaxed_in": "r²SCAN+rVV10", "starting_structure": "a measured one from the Crystallography Open Database"}, "values": {"refractive_index_at_long_wavelengths": 1.6, "electronic_permittivity": 2.55, "refractive_index_at_589_nm": 1.61, "refractive_index_at_589_nm_by_polarisation": {"at 29° from a": 1.59, "along b": 1.61, "at 39° from c": 1.63}, "birefringence_at_long_wavelengths": 0.031, "birefringence_at_589_nm": 0.034, "abbe_number": 65, "onset_of_direct_absorption_at_1_per_μm_eV": 6.34, "onset_above_band_gap_eV": 0.05, "onset_of_direct_absorption_at_10_per_μm_eV": 6.35, "direct_absorption_at_589_nm_per_μm": 0, "efficiency_of_an_ideal_solar_cell_0.5_μm_thick_by_direct_absorption_percent": 0.0}, "ground_state": {"method": "r²SCAN+rVV10", "program": "dft", "energy_above_hull_meV_per_atom": 186, "magnetic_order": "none"}, "notes_on_the_results": {"notes": ["Every transition is moved up by 1.24 eV, which makes the least direct gap 6.34 eV, as in HSE06. The band gap in HSE06 is 6.29 eV, and without phonons nothing is absorbed between the two.", "The transition across r²SCAN+rVV10's least direct gap, at the zone-boundary point k = (0.5, 0, −0.5), is weak: its Kane energy 2|p|²/m is 0.38 eV, as a mean over polarisations. No transition at that point up to 3.0 eV higher has a mean Kane energy of 1 eV. But absorption is strong just above that gap, so the transition across the least direct gap doesn't describe the edge.", "Some polarisation reaches 1 per μm at 6.34 eV, and at 6.43 eV all of them do, a spread of 0.08 eV. The first polarisation lies at 31° from c and the last at 20° from a, 89° apart.", "Up to 13 eV, the mean ε₂, smoothed by 0.1 eV, has peaks of 1.4 at 6.5 eV and 0.83 at 7.3 eV."]}, "run_times": {"this_property": ["HSE06 single point with band energies (68 atoms, 12 k-points, bands at 7 k-points): 58 s on 16 vCPUs (Intel Xeon).", "r²SCAN+rVV10 single point with independent-particle optics (68 atoms, 40 k-points, 20-point k-mesh for the optics, 242 bands, k·p interpolation between the k-points): 62 s on 16 vCPUs (Intel Xeon).", "r²SCAN+rVV10 single point with independent-particle optics (68 atoms, 40 k-points, 1 k-point for the optics, 102 empty bands): 49 s on 16 vCPUs (Intel Xeon).", "Together these used 45 vCPU-minutes."]}}